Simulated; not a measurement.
{"formula": "CaCuIn4", "space_group": "Cmcm", "property": "electric field gradients and quadrupole couplings", "method": {"name": "r²SCAN", "program": "dft", "known_error": "In our tests on 74 crystals, 83 quadrupole couplings of various elements lay typically 10% from the measured ones, and within 25% four times in five, though small ones can be far off."}, "notes": ["Spin–orbit coupling is left out, which can move the gradients at and beside In. In our tests it moved some heavy elements' by next to nothing, and Bi's in Bi₂Se₃ by over half."], "caution": "Some of these results are doubtful; see the notes after them.", "structure": {"cell": {"a": 4.457, "b": 16.739, "c": 7.437}, "sites": [["Ca", "4c", 0, 0.3764, 0.25], ["Cu", "4c", 0, 0.7272, 0.25], ["In", "4a", 0, 0, 0], ["In", "4c", 0, 0.569, 0.25], ["In", "8f", 0, 0.1848, 0.0486]], "relaxed_in": "r²SCAN", "starting_structure": "a calculated one from the Alexandria database"}, "values": {"sites": null}, "ground_state": {"method": "r²SCAN", "program": "dft", "energy_above_hull_meV_per_atom": 17, "magnetic_order": "none"}, "notes_on_the_results": {"notes": ["The gradients are for atoms at rest. Vzz is the tensor's principal value of largest size, in 10²¹ V/m², and η its asymmetry. C_Q is the size of eQVzz/h, for ⁶³Cu, which has spin 3/2 and Q = −220 mb (Stone, IAEA, INDC(NDS)-0833, 2021). A site's number counts its element's sites in the structure's order. None is given as a value, since a gradient at Cu didn't settle.", "The gradient at Cu didn't settle, since its Vzz of about −0.25 changes by 0.07 on a coarser mesh of k-points.", "Vzz at other sites: Ca +1.22, In1 +5.81, In2 −10.7, In3 −7.35.", "At another element's site that isn't called unsure, a coarser mesh of k-points may change the gradient by up to a quarter, or by 0.04 × 10²¹ V/m² where it is small.", "The remaining notes are on the crystal's structure and ground state.", "The crystal's relaxation began in space group P2_1/m with 12 atoms in the primitive cell, and ended within 0.03 Å of the higher symmetry of space group Cmcm."]}, "run_times": {"this_property": ["r²SCAN single point with electric field gradients, 2 runs (12 atoms): 20 s (330 k-points) and 30 s (700 k-points) on 16 vCPUs."]}}